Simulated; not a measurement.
{"formula": "LaRhPtP", "space_group": "P4/nmm", "property": "relaxed structure and formation energy", "method": {"name": "r²SCAN", "program": "our DFT code", "known_error": "On compounds other than oxides and halides in our tests, it missed measured formation enthalpies by 0.06 eV per atom and volumes by 1.6% on average. Its competing phases and elements may have used any of our builds. Put on one zero, their energies agreed within 0.13 meV per atom in nine of ten, but about one magnetic run in fifty ended in another state."}, "notes": ["A learned potential took the relaxation's first steps, and DFT finished it. No distortion of lower symmetry was looked for, except any that an order of spins or orbitals brings, so the crystal may be unstable against one.", "The values with spin–orbit coupling rest on a further run, with no atom moved. All the others leave it out. In our tests on six compounds, our DFT code and VASP differed by 0.01 eV per atom on average in the coupling's effect on the formation energy.", "The hull is built from a list of measured and predicted phases of these elements, in the same method. Most of those were relaxed by a learned potential and then loosely by DFT, which in a few left the potential's cell as it was.", "In our tests the cohesive energies of 22 transition metals missed by 0.4 eV per atom on average, and a compound carries its elements' errors in proportion.", "The states at the Fermi level are averaged over about 0.1 eV.", "The formation energy is relative to double hcp La, fcc Rh, fcc Pt and black P (measured enthalpies usually start from red P or else from white P, which lies higher).", "Our list of phases has no other structure of this formula, so none was compared."], "values": {"formation_energy_eV_per_atom": -1.161, "energy_above_hull_meV_per_atom": 107, "cohesive_energy_eV_per_atom": 5.77, "band_gap_eV": 0.0, "states_at_fermi_level_per_eV_per_atom": 0.55, "unenhanced_sommerfeld_coefficient_mJ_per_K2_per_mol_of_atoms": 1.3, "density_g_per_cm3": 10.11, "volume_Å3_per_atom": 19.21, "magnetic_order": "none", "formation_energy_with_spin_orbit_eV_per_atom": -1.134, "band_gap_with_spin_orbit_eV": 0.0, "states_at_fermi_level_with_spin_orbit_per_eV_per_atom": 0.57, "dimensions_of_bonding": 3, "is_polar": false, "nearest_neighbours_Å": {"Rh–P": 2.38, "Pt–P": 2.44, "La–Pt": 3.02}, "neighbours": {"La": "5 Pt (4 at 3.02 and 1 at 3.16 Å), 4 P at 3.16 Å and 4 Rh at 3.36 Å [1 more P at 4.00 Å]", "Rh": "4 P at 2.38 Å, 4 Rh at 2.83 Å and 4 La at 3.36 Å [RhP₄ tetrahedron, angles 107 to 114°]", "Pt": "1 P at 2.44 Å and 5 La (4 at 3.02 and 1 at 3.16 Å)", "P": "4 Rh at 2.38 Å, 1 Pt at 2.44 Å and 4 La at 3.16 Å"}, "shortest_distances_of_other_pairs_Å": {"Pt–Pt": 3.53}, "lowest_mixture_of_other_formulas": [{"formula": "La7Rh17P12", "space_group": "C2/m", "share_of_atoms": 0.503, "formation_energy_eV_per_atom": -1.214, "structure_is_by_analogy": true}, {"formula": "La7Pt16", "space_group": "I-42m", "share_of_atoms": 0.25, "formation_energy_eV_per_atom": -1.148, "structure_is_by_analogy": true}, {"formula": "LaPtP", "space_group": "P6_3/mmc", "share_of_atoms": 0.228, "formation_energy_eV_per_atom": -1.553, "structure_is_from": "the Materials Project"}, {"formula": "Rh2P", "space_group": "Fm-3m", "share_of_atoms": 0.019, "formation_energy_eV_per_atom": -0.844, "structure_is_from": "the Materials Project"}], "energy_above_that_mixture_meV_per_atom": 107}, "structure": {"origin_choice": 2, "cell": {"a": 4.001, "c": 9.601}, "sites": [["La", "2c", 0.25, 0.25, 0.281], ["Rh", "2a", 0.75, 0.25, 0], ["Pt", "2c", 0.25, 0.25, 0.6103], ["P", "2c", 0.25, 0.25, 0.8648]], "relaxed_in": "r²SCAN", "before_relaxation": {"source": "a calculated one from the Alexandria database", "space_group": "P4/nmm", "origin_choice": 2, "cell": {"a": 4.009, "c": 9.61}, "sites": [["La", "2c", 0.25, 0.25, 0.2789], ["Rh", "2a", 0.75, 0.25, 0], ["Pt", "2c", 0.25, 0.25, 0.6065], ["P", "2c", 0.25, 0.25, 0.8621]]}}, "notes_on_the_results": {"notes": ["Through its 4 P, La shares edges with 4 La and 4 Rh, and corners with 4 La (La–P–La 127°) and 8 Rh. Through its 4 P, Rh shares edges with 4 La and 4 Rh, and corners with 8 La and 4 Rh (Rh–P–Rh 114°). That count leaves out Pt.", "No lower state came from starting with parallel or opposed spins."]}, "run_times": {"relaxation_and_ground_state": ["The learned potential PET-MAD, first guess at the structure, which DFT may not use (8 atoms): 11 s on 4 vCPUs (Intel Xeon).", "Our DFT code, r²SCAN single point, 9 runs: from 7 s (8 atoms, 256 k-points, light settings) to 62 s (16 atoms, 100 k-points, spin-polarised, light settings) on 4 vCPUs, summing to 3.2 min.", "Our DFT code, r²SCAN single point, 2 runs (16 atoms, spin-polarised, light settings): 11 s (100 k-points) and 24 s (128 k-points) on 16 vCPUs.", "Our DFT code, r²SCAN relaxation (8 atoms, 256 k-points, 6 steps): 20 s on 4 vCPUs (Intel Xeon).", "Our DFT code, r²SCAN single point with band energies (8 atoms, 294 k-points, bands at 148 k-points): 31 s on 4 vCPUs (Intel Xeon).", "Our DFT code, r²SCAN single point with density of states (8 atoms, 147 k-points, 1,176-point k-mesh for the density of states): 19 s on 4 vCPUs (Intel Xeon).", "Our DFT code, r²SCAN+SOC single point with density of states (8 atoms, 147 k-points, 1,176-point k-mesh for the density of states): 13 s on 16 vCPUs (AMD EPYC).", "Together these used 31 vCPU-minutes."]}}